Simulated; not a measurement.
{"material": "amorphous SiO₂/largely crystalline HfO₂ with an oxide layer of 50% Ga and 50% Sn, at 3.6×10¹⁴ cations/cm²", "family": "thinner and thicker dipole layers between amorphous silica and largely crystalline hafnia", "design": {"dopant": "Sn", "codopant": "Ga", "share": 50, "cations": 4}, "added_cations_1e14_per_cm2": {"Ga": 1.81, "Sn": 1.81}, "method": "Learned potentials made this structure. NEP89 quenched the two films, and PET-MAD relaxed them, and then, with every mass set to 25 u, melted the middle of the stack at 5000 K, held it at 3200 K for 4.5 ps, cooled it to 1400 K in 9 ps and then to 100 K, and relaxed it. r²SCAN at 500 eV (PAW, Γ point, dipole correction) then relaxed it for up to 12 steps, towards 0.12 eV/Å. Atoms tagged 0 stayed where the potentials put them, and those tagged 2 moved as one body. The undoped stacks' and crystalline oxides' values were calculated beforehand in the DFT code, with the same PAW files. A threshold shift is the vacuum step of a blank, which is the same stack with a layer of HfO₂, less this stack's. The blank's layer has as many cations as this one. What HSE06 adds to the blank is taken from a blank with eight. No cell was tested for whether bonds still join the silica to the hafnia.", "check_against_measurements": "At this dose the method failed its check. With La, Al and Y, mean shifts from the blank were 0.165 V off, where predicting no shift gives 0.166, though the three came out in the measured order. From the stack with no layer, which wasn't the check's zero, they were 0.05 V off. The measured values were interpolated or scaled from other doses, and the other elements and quantities are unchecked at this one. No measured shift was compared for Ga. No measured shift was compared for Sn.", "limits": "There is no silicon channel, gate metal or fixed charge, and the layer was put at the interface by hand. The potentials have no explicit long-range electrostatics. PET-MAD's energies favour large dipoles more than r²SCAN's do, so it probably exaggerates differences between layers. The slab's free faces can set its gap. The melt's height is fixed by an assumed volume for each oxide, which the added thickness mostly repeats.", "note": "This is one small glass. Its step scatters from glass to glass by 0.6 to 1.2 V, depending on the layer, so only the mean of many is a prediction. A state's shares are as the DFT code divides it among the atoms, and another division would give other shares.", "zero_of_the_shifts": "The blank only adds HfO₂ to HfO₂, which should shift nothing, yet its vacuum step lies 0.21 ± 0.05 V from that of the stack with no layer, for an unknown cause. So the zero of these shifts is unsure by about that much, and those from the blank were mostly more negative than the measured ones.", "threshold_shift_of_all_cells_V": {"mean": 0.028, "standard_error": 0.079, "cells": 119, "mean_from_the_stack_with_no_layer": 0.277}, "r2SCAN": {"vacuum_step_hafnia_less_silica_eV": -0.579, "slab_gap_eV": 2.512, "highest_filled_state_shares": {"Si": 0.0, "O": 0.95, "Hf": 0.04, "Ga": 0.0, "Sn": 0.0}, "lowest_empty_state_shares": {"Si": 0.05, "O": 0.56, "Hf": 0.01, "Ga": 0.05, "Sn": 0.33}, "threshold_shift_V": -0.573, "largest_force_left_eV_per_angstrom": 0.11, "dopants": {"Ga": {"effective_coordination_number": 3.85, "oxygen_bond_angstrom": 1.846, "share_of_its_oxygens_on_Si": 0.88, "share_of_its_oxygens_on_Hf": 0.5}, "Sn": {"effective_coordination_number": 4.36, "oxygen_bond_angstrom": 1.99, "share_of_its_oxygens_on_Si": 0.78, "share_of_its_oxygens_on_Hf": 0.22}}, "Si_O_Si_bridges": 38, "oxygens_on_one_Si": 20, "O_O_bonds": 0}, "structure_from_the_learned_potentials": {"cell_angstrom": [10.5, 10.5, 28.0], "elements": "Si O O O O Si O Si O O O O O O O O Si O O O O Si Si O Si Si Si Si O O O O O O O O O Si O O O Si Si O O O Si O Si Si Si Si O O Si O O O O O O O Si Si O O Si Si O Si O O Hf O O O Hf O O Hf O Hf Hf Hf O O O Hf Hf Hf O O O O O O O O O O O Hf O Hf Hf O O O Hf Hf O Hf O Hf O O O O O Hf Hf O O O O O Hf O O O O Hf Hf O Hf O O O O O O O Hf Hf O O O O Ga Sn O O O Ga Sn", "tags": "11111001100110100000000001110111011111111100100110011011011010110000000121211111112121121212121212212222112111111121222221222111221221112222122211111111111", "positions_angstrom": [[2.58, 10.331, 11.378], [8.083, 7.65, 12.779], [5.338, 0.641, 13.784], [2.335, 9.154, 12.414], [3.965, 10.468, 10.545], [8.188, 0.898, 6.934], [1.486, 5.811, 5.286], [5.331, 1.488, 15.166], [1.196, 5.533, 12.619], [5.612, 6.841, 7.282], [10.018, 4.666, 8.545], [8.33, 3.567, 10.271], [0.706, 5.634, 16.007], [2.063, 1.444, 7.906], [8.728, 9.037, 10.504], [3.98, 1.221, 5.957], [5.26, 0.381, 6.528], [0.76, 6.857, 7.601], [5.217, 0.581, 8.128], [10.128, 4.132, 6.038], [8.543, 2.496, 7.261], [6.962, 6.324, 8.081], [1.515, 7.2, 6.195], [6.756, 0.891, 6.122], [4.861, 9.972, 9.236], [0.479, 5.199, 11.209], [10.363, 0.607, 15.712], [2.406, 4.946, 13.562], [9.312, 0.175, 5.96], [9.248, 1.575, 11.538], [9.479, 5.81, 11.0], [0.36, 3.565, 11.113], [3.102, 7.544, 6.408], [5.288, 8.521, 13.469], [6.426, 6.357, 14.648], [2.1, 1.196, 12.389], [6.247, 9.431, 9.84], [10.124, 6.657, 15.378], [1.425, 10.472, 10.228], [10.342, 1.787, 9.217], [6.948, 5.648, 9.619], [7.654, 6.287, 13.558], [1.259, 4.335, 5.999], [4.125, 8.691, 8.543], [1.402, 5.705, 9.951], [7.865, 5.227, 7.215], [2.407, 1.551, 6.275], [7.313, 10.052, 12.471], [8.532, 9.044, 12.118], [0.943, 5.465, 8.422], [9.067, 4.085, 7.294], [7.728, 9.154, 9.244], [6.525, 2.56, 15.237], [0.387, 9.993, 7.825], [6.266, 9.786, 13.68], [0.363, 7.74, 14.465], [1.448, 0.438, 5.579], [7.095, 9.695, 15.058], [7.362, 5.238, 12.299], [7.754, 7.709, 8.513], [3.131, 6.161, 14.331], [8.077, 10.421, 8.28], [7.99, 5.105, 10.787], [9.678, 2.663, 10.433], [0.643, 8.482, 5.642], [5.111, 9.277, 6.203], [0.287, 9.986, 6.202], [4.492, 8.036, 7.086], [2.027, 2.975, 5.542], [0.948, 0.635, 8.826], [1.867, 4.512, 7.502], [9.835, 1.483, 14.454], [8.484, 9.73, 21.176], [8.703, 4.495, 17.066], [4.604, 9.723, 22.662], [9.113, 2.775, 19.095], [9.734, 0.846, 18.519], [3.41, 4.035, 12.628], [5.966, 9.861, 18.68], [2.159, 6.014, 17.421], [6.141, 4.729, 17.006], [5.047, 7.943, 18.602], [0.65, 0.969, 22.273], [2.362, 9.658, 17.115], [7.369, 0.981, 20.893], [8.709, 6.298, 19.031], [6.566, 7.975, 17.128], [5.901, 0.976, 22.286], [7.454, 6.204, 17.404], [3.242, 6.214, 21.182], [3.5, 9.532, 18.808], [1.795, 9.716, 22.7], [3.459, 6.153, 19.081], [4.604, 6.218, 22.664], [4.09, 7.158, 16.907], [1.796, 6.214, 22.701], [9.43, 10.073, 16.507], [7.049, 6.23, 22.714], [1.799, 2.715, 22.7], [0.72, 6.278, 18.878], [4.654, 4.474, 20.699], [0.652, 7.967, 22.277], [4.65, 0.971, 20.701], [0.651, 4.466, 22.276], [2.227, 2.884, 16.569], [0.319, 1.714, 16.849], [4.607, 2.726, 22.656], [5.953, 2.676, 18.463], [7.302, 3.044, 16.983], [10.244, 8.042, 18.471], [9.278, 7.285, 16.709], [4.663, 1.045, 18.547], [3.481, 4.415, 16.932], [10.011, 4.583, 18.626], [9.897, 0.981, 20.689], [3.571, 2.774, 19.128], [9.901, 7.975, 20.694], [4.654, 7.966, 20.704], [9.854, 9.73, 22.647], [5.901, 4.476, 22.288], [8.487, 6.23, 21.182], [3.222, 8.887, 15.29], [7.372, 7.978, 20.896], [7.05, 2.727, 22.708], [7.047, 9.728, 22.706], [8.713, 9.579, 18.954], [4.783, 4.485, 18.566], [6.061, 6.216, 18.96], [2.123, 0.966, 20.885], [9.855, 6.224, 22.655], [7.982, 1.24, 17.501], [8.485, 2.731, 21.178], [3.24, 9.717, 21.183], [0.766, 9.938, 18.47], [7.284, 9.9, 17.016], [1.4, 7.919, 17.195], [9.899, 4.478, 20.693], [2.128, 7.965, 20.892], [7.372, 4.483, 20.898], [2.124, 4.466, 20.887], [1.242, 3.952, 17.931], [9.857, 2.726, 22.649], [5.903, 7.974, 22.291], [3.24, 2.718, 21.178], [2.961, 1.131, 17.291], [1.848, 3.63, 14.537], [8.949, 5.905, 14.491], [1.24, 10.378, 15.218], [3.033, 2.482, 13.451], [0.028, 0.871, 12.756], [9.974, 9.521, 12.725], [3.827, 2.147, 15.067], [5.455, 0.623, 16.563], [1.768, 8.788, 14.145], [4.639, 7.352, 14.944]]}, "structure_after_r2SCAN": {"cell_angstrom": [10.5, 10.5, 28.0], "elements": "Si O O O O Si O Si O O O O O O O O Si O O O O Si Si O Si Si Si Si O O O O O O O O O Si O O O Si Si O O O Si O Si Si Si Si O O Si O O O O O O O Si Si O O Si Si O Si O O Hf O O O Hf O O Hf O Hf Hf Hf O O O Hf Hf Hf O O O O O O O O O O O Hf O Hf Hf O O O Hf Hf O Hf O Hf O O O O O Hf Hf O O O O O Hf O O O O Hf Hf O Hf O O O O O O O Hf Hf O O O O Ga Sn O O O Ga Sn", "tags": "11111001100110100000000001110111011111111100100110011011011010110000000121211111112121121212121212212222112111111121222221222111221221112222122211111111111", "positions_angstrom": [[2.6, 10.26, 11.305], [8.218, 7.545, 12.644], [5.394, 0.425, 13.542], [2.408, 8.988, 12.209], [3.973, 10.508, 10.498], [8.188, 0.898, 6.934], [1.486, 5.811, 5.286], [5.511, 1.319, 14.889], [1.214, 5.398, 12.585], [5.612, 6.841, 7.282], [10.018, 4.666, 8.545], [8.305, 3.507, 10.187], [0.857, 5.465, 15.723], [2.063, 1.444, 7.906], [8.835, 8.983, 10.395], [3.98, 1.221, 5.957], [5.26, 0.381, 6.528], [0.76, 6.857, 7.601], [5.217, 0.581, 8.128], [10.128, 4.132, 6.038], [8.543, 2.496, 7.261], [6.962, 6.324, 8.081], [1.515, 7.2, 6.195], [6.756, 0.891, 6.122], [4.861, 9.972, 9.236], [0.481, 5.107, 11.184], [10.504, 0.46, 15.509], [2.469, 4.782, 13.437], [9.312, 0.175, 5.96], [9.222, 1.493, 11.463], [9.481, 5.712, 10.967], [0.337, 3.478, 11.074], [3.102, 7.544, 6.408], [5.374, 8.306, 13.123], [6.574, 6.309, 14.557], [2.146, 1.075, 12.331], [6.256, 9.421, 9.826], [10.262, 6.482, 15.126], [1.412, 10.453, 10.202], [10.324, 1.767, 9.161], [6.943, 5.625, 9.59], [7.754, 6.195, 13.425], [1.259, 4.335, 5.999], [4.125, 8.691, 8.543], [1.408, 5.659, 9.949], [7.865, 5.227, 7.215], [2.407, 1.551, 6.275], [7.426, 9.938, 12.303], [8.667, 8.946, 12.006], [0.943, 5.465, 8.422], [9.067, 4.085, 7.294], [7.74, 9.151, 9.23], [6.746, 2.341, 14.901], [0.387, 9.993, 7.825], [6.322, 9.577, 13.425], [0.438, 7.591, 14.204], [1.448, 0.438, 5.579], [7.121, 9.408, 14.81], [7.334, 5.155, 12.212], [7.754, 7.709, 8.513], [3.266, 5.973, 14.166], [8.077, 10.421, 8.28], [7.984, 5.038, 10.723], [9.642, 2.605, 10.385], [0.643, 8.482, 5.642], [5.111, 9.277, 6.203], [0.287, 9.986, 6.202], [4.492, 8.036, 7.086], [2.027, 2.975, 5.542], [0.948, 0.635, 8.826], [1.867, 4.512, 7.502], [9.876, 1.4, 14.344], [8.67, 9.533, 20.885], [8.87, 4.287, 16.772], [4.789, 9.526, 22.371], [9.278, 2.59, 18.809], [9.895, 0.659, 18.272], [3.415, 3.904, 12.413], [6.144, 9.704, 18.412], [2.311, 5.849, 17.16], [6.307, 4.505, 16.692], [5.247, 7.767, 18.351], [0.835, 0.772, 21.982], [2.543, 9.436, 16.888], [7.555, 0.784, 20.601], [8.866, 6.094, 18.735], [6.783, 7.804, 16.946], [6.086, 0.779, 21.995], [7.6, 5.999, 17.093], [3.427, 6.017, 20.89], [3.675, 9.327, 18.563], [1.98, 9.519, 22.409], [3.636, 5.962, 18.788], [4.789, 6.021, 22.372], [4.238, 7.108, 16.654], [1.981, 6.016, 22.409], [9.573, 9.875, 16.228], [7.234, 6.033, 22.423], [1.984, 2.518, 22.408], [0.875, 6.102, 18.602], [4.839, 4.276, 20.407], [0.837, 7.77, 21.986], [4.835, 0.774, 20.41], [0.836, 4.269, 21.985], [2.45, 2.688, 16.423], [0.518, 1.515, 16.663], [4.792, 2.528, 22.364], [6.124, 2.487, 18.172], [7.481, 2.837, 16.675], [10.389, 7.852, 18.196], [9.422, 7.099, 16.445], [4.858, 0.855, 18.264], [3.658, 4.279, 16.654], [10.163, 4.402, 18.34], [10.082, 0.784, 20.398], [3.702, 2.59, 18.785], [10.086, 7.778, 20.402], [4.839, 7.769, 20.413], [10.039, 9.533, 22.356], [6.086, 4.279, 21.997], [8.672, 6.032, 20.89], [3.333, 8.753, 14.988], [7.557, 7.781, 20.605], [7.235, 2.53, 22.417], [7.232, 9.53, 22.414], [8.883, 9.387, 18.681], [4.965, 4.295, 18.271], [6.222, 5.996, 18.652], [2.308, 0.769, 20.594], [10.04, 6.027, 22.364], [8.161, 1.052, 17.229], [8.67, 2.533, 20.886], [3.425, 9.52, 20.892], [0.932, 9.743, 18.186], [7.45, 9.712, 16.741], [1.529, 7.728, 16.899], [10.084, 4.281, 20.401], [2.313, 7.768, 20.6], [7.557, 4.286, 20.606], [2.309, 4.269, 20.595], [1.413, 3.811, 17.671], [10.043, 2.529, 22.358], [6.088, 7.776, 21.999], [3.425, 2.521, 20.887], [3.167, 0.885, 17.004], [1.979, 3.441, 14.403], [9.064, 5.719, 14.272], [1.358, 10.264, 14.934], [3.159, 2.36, 13.292], [0.068, 0.839, 12.64], [10.093, 9.467, 12.598], [4.042, 2.043, 14.851], [5.654, 0.472, 16.29], [1.819, 8.663, 13.924], [4.732, 7.238, 14.68]]}, "run_times": ["melt and quench of 2 cells with the learned potential PET-MAD, 64 runs (155 atoms): 1,915 to 4,981 s each on 4 vCPUs (AMD EPYC, Intel Xeon).", "r²SCAN relaxation, 128 runs (155 atoms): 108 to 999 s each on 16 vCPUs (AMD EPYC, Intel Xeon).", "HSE06 single point, 4 runs (155 atoms): 549 to 798 s each on 16 vCPUs (AMD EPYC, Intel Xeon)."]}